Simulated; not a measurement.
{"fragment": "SiH2I2", "formula": "SiH2I2", "covered_by": "Cl*, 14 in the cell, or 8.8 a nm²", "face": "MnP-type RhSi(011)", "about": "Part of a network of reactions for the thermal atomic layer deposition of RhSi on itself. The slab was cut from the crystal at rev-vdW-DF2's lattice (a = 5.570, b = 3.107, c = 6.393 Å), and is 7.0 Å thick, with its lowest 50% of atoms held and Si outermost. In rev-vdW-DF2 it had the lowest surface energy of 38 endings of 9 low-index faces that aren't polar, each in its smallest cell, at chemical potentials midway between those of the film's equilibria with its two neighbouring solids. In rev-vdW-DF2's tests of this slab with Cl, CO and an adatom, a finer k-mesh than the energies' moved an energy of adsorption by up to 0.02 eV (1.2%), and more held layers by 0.05 eV (3.8%), where the percentages are of those energies' mean size. The film is taken to be this form of the crystal, though it may grow in another, or be amorphous.", "method": "Plane-wave PAW DFT in our DFT code. rev-vdW-DF2 made the structures and vibrations, from starts that learned potentials proposed, and r²SCAN+rVV10, optB88-vdW and RPBE are single points on those structures. optB88-vdW is close kin to rev-vdW-DF2, so their agreement shows little. RPBE has no dispersion, so it binds large fragments too weakly, to the slab and to each other. A star marks what is adsorbed. Energies are electronic, with no zero-point energy unless they say so. PET-MAD ran with D3 dispersion. The slab is Rh48Si48, with its lowest 48 atoms held, in a cell of 1.58 nm² by 27.5 Å, with a dipole correction. Its k-mesh is 2×2 shifted for structures and 2×2 shifted for energies, which are extrapolated from a Gaussian smearing of 0.2 eV. Each energy had a search for lower electronic states. rev-vdW-DF2's also tested for a magnet, and the other methods have spin only where it found one. In a bond or a structure the slab's atoms are marked (s) and the layer's (l), and z is from the slab's highest atom under the layer alone. Atoms count as bonded within 1.22 times the sum of their covalent radii plus 0.1 Å, and hollows of different stacking aren't told apart. Wavenumbers are with the slab held still, so by the reduced mass the stretch of a bond to one of its atoms is too low, by up to about half where that atom is much the lighter. The layer is held still too, so the stretch of a heavy atom's bond to one of its light atoms can be several times too low. The layer's copies are spectators, and whatever the equation names is added to them. Every structure has that same count, which stay whole on the slab but are arranged anew, and its energy is taken against the layer alone, as its own search arranged it, which needn't be the lowest way. What is added can squeeze the spectators into the rest of a small cell, which can cost more than on a wide face at this coverage. Only a metal atom that is added, bare or in a complex, may bond to spectators, and not if one of its ligands is their like. Any other bond to one counts as another species, and so as another step. Whether such a layer would form, or last at a process's temperature, isn't tested here.", "the_layer_alone_in_rev-vdW-DF2": {"copies_by_their_bonds": {"Cl to 1 Si": 8, "Cl to 2 Rh": 6}}, "known_errors": ["Against 9 binding energies of H, O and small molecules on Ru, Rh and Ir, derived from measurements, the mean absolute error was 0.33 eV (29% of the mean size) in rev-vdW-DF2, 0.49 (43%) in r²SCAN+rVV10, 0.33 (29%) in optB88-vdW and 0.29 (25%) in RPBE. In rev-vdW-DF2, all of them were too strong. RPBE's error is mostly that of NH₃ and two alkanes, which it binds too weakly or not at all. In rev-vdW-DF2, 7 differences between them of over 0.2 eV (0.61 on average) were 25% off, and 100% had the right sign. So rev-vdW-DF2 missed our pass mark (0.2 eV and 25%, with differences under 50% off and 85% right in sign). Trends between faces are barely tested. No measured case had a halogen, a precursor or a large ligand, or was on Mo or a compound.", "That check is of clean faces. Among spectators only two values were checked, water's binding among O on Ru and CO's barrier to burning among O on Rh (with 0.44 of a layer, against the measured 0.5), and the mean absolute error was 0.18 eV (20% of the mean size) in rev-vdW-DF2, 0.33 (37%) in r²SCAN+rVV10, 0.18 (21%) in optB88-vdW and 0.27 (30%) in RPBE. These are too few for a pass.", "A lower arrangement may exist. A fragment that is no step's reactant has seldom had such a start.", "Of 161 random states and tops on covered faces, a search twice as long from another seed found one lower by over 0.1 eV for 29 (18%), by 1.12 eV at most, and only a higher one for 25. It found one for 1 of the 2 that had none.", "In 14 random cases with no spin in the narrower cells, VASP's r²SCAN+rVV10 gave the saddles' heights over their two ends within 0.008 eV of this program's on average (1.0% of their mean size), and 0.04 eV at worst."], "search": "The learned potential PET-MAD relaxed 56 starts, and then 32 changes to the lowest. The starts brought the free molecule down onto the layer or into a hole in it, or took its poses from the clean face, so a lower form may lie behind a barrier. Some were set aside, as it bonded to a spectator (2 starts). Another learned potential relaxed the lowest again. DFT relaxed 5 of the proposed structures.", "reaction": "SiH2I2(g) → SiH2I2*", "its_energy_eV": {"covered": {"rev-vdW-DF2": -0.72, "r²SCAN+rVV10": -0.76, "optB88-vdW": -0.53, "RPBE": 1.47, "range": "2.23 eV, 256% of their mean size (0.23 eV without RPBE)", "signs": "differ, but only by RPBE's"}, "clean": {"rev-vdW-DF2": -0.77, "r²SCAN+rVV10": -0.83, "optB88-vdW": -0.83, "RPBE": 0.29}}, "rise_from_the_clean_face_eV": {"rev-vdW-DF2": 0.05, "r²SCAN+rVV10": 0.07, "optB88-vdW": 0.3, "RPBE": 1.19, "range": "1.14 eV, 283% of their mean size (0.25 eV without RPBE)", "signs": "agree"}, "in_rev-vdW-DF2": {"bonded": "I to 2 Rh; Si to 2 Rh; H to 1 Rh (×2)", "bonded_on_the_clean_face": "I to 1 Rh", "bonds_to_the_slab_Å": {"I1–Rh(s)": [2.69, 2.79], "Si2–Rh(s)": [2.32, 2.57], "H3–Rh(s)": [1.68], "H4–Rh(s)": [1.69]}, "own_bonds_Å": {"I1–Si2": 2.7, "Si2–H3": 1.68, "Si2–H4": 1.77, "Si2–I5": 2.45}, "bader_charge_e": 0.6, "bader_charges_e": {"I1": 0.01, "Si2": 1.53, "H3": -0.36, "H4": -0.25, "I5": -0.33}, "work_function_eV": {"the_layer_alone": 6.07, "with_it": 5.59}, "wavenumbers_cm-1": "42 57 80 96 109 125 214 261 407 473 523 832 1121 1550 1654", "to_the_nearest_spectators_Å": ["H4–Cl(l) 2.65", "H4–Cl(l) 2.75", "I1–Cl(l) 3.34"], "structure_Å": "I1 0.00 0.00 1.39; Si2 -1.51 -2.22 1.19; H3 -0.32 -3.37 0.85; H4 -3.03 -3.06 0.85; I5 -1.68 -2.72 3.59; Rh(s) -0.84 1.20 -0.98; Rh(s) 1.26 -0.76 -0.86; Rh(s) -0.31 -3.26 -0.82; Rh(s) -2.96 -2.22 -0.61; Cl(l) -5.33 -2.73 2.12; Cl(l) -3.70 -5.72 1.05; Cl(l) -3.24 0.33 2.14"}, "notes": ["SiH2I2* is bound differently on the clean face (I to 1 Rh), so the two faces' values are of unlike states."], "doubts": ["Some of these results are doubtful; see the notes after them."], "notes_on_the_results": {"doubts": ["In rev-vdW-DF2 1 of 5 starts of SiH2I2* on the clean face didn't stay as they were. The lowest of those became SiHI2* + H*, 0.65 eV below the given state, which may be short-lived.", "On PET-MAD 15 of 112 starts of SiH2I2* on the clean face broke up, so it may split as it lands. Its state is only the lowest that stayed whole."]}, "run_times": ["a search for a fragment's layers with the learned potential PET-MAD (116 atoms): 2,883 s on 16 vCPUs (AMD EPYC).", "anneals by molecular dynamics, and relaxations with a learned potential, and not DFT (110 atoms): 41 s on one shared H100.", "relaxations with a learned potential, and not DFT, 2 runs (110 to 115 atoms): 1 to 2 s each on one shared H100.", "rev-vdW-DF2 relaxation of a slab in our DFT code, 10 runs (110 to 115 atoms): 100 to 641 s each on 16 vCPUs (AMD EPYC, Intel Xeon).", "rev-vdW-DF2 single point on a slab in our DFT code, with a search for lower electronic states, 4 runs (110 to 115 atoms): 65 to 501 s each on 16 vCPUs (AMD EPYC, Intel Xeon).", "a search for a fragment's poses with the learned potential PET-MAD (101 atoms): 701 s on 16 vCPUs (AMD EPYC).", "a search for a fragment's poses among spectators with the learned potential PET-MAD (115 atoms): 397 s on 16 vCPUs (AMD EPYC).", "r²SCAN+rVV10 single point on a slab in our DFT code, with a search for lower electronic states, 2 runs (110 to 115 atoms): 164 to 309 s each on 16 vCPUs (AMD EPYC, Intel Xeon).", "optB88-vdW single point on a slab in our DFT code, with a search for lower electronic states, 2 runs (110 to 115 atoms): 40 to 49 s each on 16 vCPUs (AMD EPYC, Intel Xeon).", "RPBE single point on a slab in our DFT code, with a search for lower electronic states, 2 runs (110 to 115 atoms): 29 to 102 s each on 16 vCPUs (AMD EPYC, Intel Xeon).", "rev-vdW-DF2 force constants of an adsorbate by finite differences in our DFT code (115 atoms): 947 s on 16 vCPUs (Intel Xeon)."]}